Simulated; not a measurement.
{"formula": "ErV6Sn6", "space_group": "P6/mmm", "property": "Bader charges", "method": {"name": "r²SCAN, with Bader's analysis of the density", "program": "our DFT code", "known_error": "In our tests on ten compounds of lanthanides with 4f in the core, our DFT code's charge on the lanthanide was 0.03 to 0.08 e higher than VASP's, and no other element's differed by more."}, "notes": ["Sites are numbered by element in the order of the structure's list, and are given only where an element's atoms differ by 0.05 e or more.", "A Bader charge is not an oxidation state: in a salt it's usually smaller, and in an alloy it also counts how the atoms share the space.", "Our own script averages the atoms' charges, and gives any maximum of the density on a bond between two like atoms of a non-metal or metalloid to those atoms.", "Electrons between the atoms, as in an electride, count as an atom's unless the density has a maximum there.", "The values leave out spin–orbit coupling.", "The remaining notes are on the crystal's structure and ground state.", "Er is calculated as trivalent, with its 4f electrons held in the core, so their moment and levels are left out. Its PAW file is pslibrary's, regenerated with an added f projector that was set by agreement with VASP.", "The ground state's values with spin–orbit coupling are our DFT code's without it, plus the changes that VASP finds in r²SCAN, since our DFT code can't add it with our PAW files that hold 4f electrons in the core."], "structure": {"cell": {"a": 5.466, "c": 9.209}, "sites": [["Er", "1a", 0, 0, 0], ["V", "6i", 0.5, 0, 0.2482], ["Sn", "2c", "1/3", "2/3", 0], ["Sn", "2d", "1/3", "2/3", 0.5], ["Sn", "2e", 0, 0, 0.3281]], "relaxed_in": "r²SCAN", "starting_structure": "a calculated one from the Open Quantum Materials Database"}, "values": {"mean_charges_e": {"Er": 1.46, "V": 0.52, "Sn": -0.76}, "charges_of_unlike_sites_e": {"Sn1": -1.06, "Sn2": -0.48, "Sn3": -0.75}, "mean_basin_volumes_Å3": {"Er": 16.0, "V": 13.0, "Sn": 24.1}}, "ground_state": {"method": "r²SCAN", "program": "our DFT code", "energy_above_hull_meV_per_atom": 0, "magnetic_order_without_4f_moments": "none"}, "run_times": {"this_property": ["Our DFT code, r²SCAN single point with Bader charges (13 atoms, 486 k-points): 48 s on 4 vCPUs (AMD EPYC)."]}}